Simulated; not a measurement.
{"formula": "NbCo2", "space_group": "Fd-3m", "property": "surface energy and work function", "of": {"face": "(1 1 1)", "terminations": ["3 Co, with Nb at 1.47 Å beneath it as cut", "Nb, with Co at 0.49 Å beneath it as cut"]}, "method": {"name": "r²SCAN on a slab", "program": "dft", "known_error": "In our r²SCAN tests on four faces of Fe and Ni, work functions were 0.25 to 1.0 eV too low, and Fe's mean surface energy matched measurement; other magnets' are untested."}, "notes": ["The slab was started in the crystal's magnetic order, and no other was tried at the face.", "The surface stress is rough: in our test on one face of a metal, it went from 0.8 to 1.9 N/m with the mesh and the thickness.", "The moments are sizes, for each element's outermost atoms, however deep those lie. Each is within a sphere whose radius is about 0.4 of its atom's shortest bond, so a change in that bond at the face changes the value by that alone.", "The cut breaks 45.2 Nb–Co (2.81 Å), 15.1 Co–Co (2.40 Å) and 5.0 Nb–Nb (2.93 Å) bonds per nm², for the two new faces together.", "The slab's two sides differ, so its energy and stress are their means, and any pair of numbers is in the order of the terminations.", "The slab is bare and stoichiometric. A learned potential (PET-OMat) chose its cut and starting positions, from which r²SCAN relaxed it, with its middle held. A reconstruction may have been missed, and no other thickness was tried.", "The remaining notes are on the crystal's structure and ground state.", "r²SCAN puts the magnetic metals Cr, Fe and Co too low in energy beside many of their compounds, so one that has been made can seem unstable, most of all where that element is among its competing phases.", "r²SCAN can give a metal moments that are too large, or that the real one lacks, and can choose the wrong order."], "structure": {"origin_choice": 2, "cell": {"a": 6.777}, "sites": [["Nb", "8a", 0.125, 0.125, 0.125], ["Co", "16d", 0.5, 0.5, 0.5]], "relaxed_in": "r²SCAN", "starting_structure": "a measured one from the Crystallography Open Database", "slab": {"atoms": 18, "thickness_A": 11.7, "surface_cell": {"a": 4.79, "b": 4.79, "gamma": 120.0}}}, "values": {"mean_surface_energy_J_per_m2": 2.83, "work_function_eV": [4.95, 4.13], "mean_tensile_surface_stress_averaged_over_directions_N_per_m": 2.3, "outer_atoms_move_out_from_slab_middle_A": [{"Co": -0.08}, {"Nb": -0.17}], "moment_within_spheres_of_topmost_atoms_μB": [{"Co": 1.8}, {"Co": 1.72}], "their_moment_within_spheres_in_the_crystal_μB": [{"Co": 1.6}, {"Co": 1.6}]}, "ground_state": {"method": "r²SCAN", "program": "dft", "energy_above_hull_meV_per_atom": 15, "magnetic_order": "ferromagnetic"}, "run_times": {"this_property": ["The learned potential PET-OMat, first guess at the structure, which DFT may not use (6 atoms): 11 s on 4 vCPUs (AMD EPYC).", "The learned potential PET-OMat, screening and relaxations of candidate slabs, 3 runs (at most 96 atoms): from 39 s (1 face) to 1.9 min (7 faces) on 16 vCPUs (AMD EPYC), summing to 3.2 min.", "r²SCAN relaxation in a fixed cell, 4 runs (spin-polarised, cell with vacuum): from 91 s (18 atoms, 64 k-points, 5 steps) to 2.5 h (60 atoms, 24 k-points, 13 steps) on 16 vCPUs (AMD EPYC), summing to 2.9 h.", "r²SCAN relaxation in a fixed cell (30 atoms, 48 k-points, spin-polarised, cell with vacuum, 16 steps): 92 min on 32 vCPUs (Intel Xeon).", "r²SCAN single point, 6 runs (spin-polarised): from 62 s (18 atoms, 144 k-points, cell with vacuum) to 25 min (30 atoms, 96 k-points, cell with vacuum) on 16 vCPUs (AMD EPYC), summing to 54 min.", "r²SCAN single point, 2 runs (6 atoms, spin-polarised): 7.4 min (2,448 k-points) and 8.8 min (2,880 k-points) on 4 vCPUs (AMD EPYC).", "r²SCAN single point (60 atoms, 48 k-points, spin-polarised, cell with vacuum): 46 min on 32 vCPUs (AMD EPYC).", "r²SCAN relaxation in a fixed cell, with its SCF unconverged (48 atoms, 36 k-points, spin-polarised, cell with vacuum, 3 steps): 1.7 h on 16 vCPUs (AMD EPYC).", "r²SCAN relaxation in a fixed cell, unfinished (48 atoms, 36 k-points, spin-polarised, cell with vacuum): 5.0 h on 32 vCPUs (AMD EPYC).", "Together these used 323 vCPU-hours.", "These runs were for 6 cuts of its faces together."]}}